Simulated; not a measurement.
{"formula": "RbOH·H2O", "space_group": "Cmc2_1", "property": "point defect", "of": {"defect": "N on O's site", "site": ["O", "4a", 0, 0.4666, 0.1015]}, "method": {"name": "HSE06 supercell at one k-point, with the atoms held where r²SCAN left them after a search in PBEsol, and corrected for its size", "program": "VASP 6.6.1, with our DFT code for the band gap and the permittivities, and pydefect 0.10.1 for the correction"}, "notes": ["Each charge's spin was chosen at a k-point that splits degenerate levels, and in PBEsol unless another came close there, so a higher one may be the true one. Only the nearest neighbours are listed, so longer bonds may be left out.", "The remaining notes are on the crystal's structure and ground state.", "The gap in r²SCAN is typically 20 to 30% too narrow, by our tests."], "caution": "Some of these results are doubtful; see the notes after them.", "values": {"host_band_gap_eV": 6.14, "stable_charges": [1, 0, -1], "transition_levels": [{"charges": "+1/0", "above_valence_band_eV": 1.63, "below_conduction_band_eV": 4.51}, {"charges": "0/-1", "above_valence_band_eV": 2.27, "below_conduction_band_eV": 3.87}]}, "structure": {"cell": {"a": 4.225, "b": 10.909, "c": 5.973}, "sites": [["Rb", "4a", 0, 0.1526, 0], ["O", "4a", 0, 0.1592, 0.4905], ["O", "4a", 0, 0.4666, 0.1015], ["H", "4a", 0, 0.4892, 0.2582], ["H", "8b", 0.1914, 0.1088, 0.5355]], "relaxed_in": "r²SCAN", "starting_structure": "a calculated one from the Materials Project"}, "ground_state": {"method": "r²SCAN", "program": "our DFT code", "energy_above_hull_meV_per_atom": 0, "magnetic_order": "none"}, "notes_on_the_results": {"notes": ["Charges from +1 to −1 were calculated, in a supercell of 72 atoms whose images lie 10.3 Å apart. There, at one mean-value k-point, away from Γ, VASP relaxed ten defect structures with PBEsol, and then, with r²SCAN, the best at each charge that the defect held. A relaxation stops, often at its first step in the second functional, once it is predicted to gain under 4 meV more in the first or 8 meV in the second, and that gain is counted. One that runs out of steps may have up to 50 meV left. The size correction (after Kumagai and Oba) uses a static permittivity of 5.1 to 8.0 by axis. Of two sites it is on the one that is lowest at a charge of −1, by 0.86 eV in PBEsol. Its other charges were started only there, and on another site its levels may differ.", "VASP then ran HSE06 on three of the defect's structures and on the perfect cell, with the atoms held. Those are the states that were stable in r²SCAN or might become so, and the hybrid hasn't tested any other charge. The valence-band top is the perfect cell's highest level, moved by r²SCAN's step from its k-point to the true top, and the gap of 6.1 eV is HSE06's by our DFT code.", "As the Fermi level rises through the gap, the defect's charge goes from +1 to 0, then −1. (+1/0) lies 1.63 eV above the valence-band top and 4.51 eV below the conduction-band bottom. (0/−1) lies 2.27 eV above the valence-band top and 3.87 eV below the conduction-band bottom.", "Counting from the valence-band top, the study from r²SCAN's energies, in the same gap, has (+1/0) at 1.53 eV; (0/−1) at 2.26 eV.", "At a charge of −1, it has 3 H at 1.02 to 1.06 Å, where O had 1 H at 0.97 Å. At a charge of 0, with one unpaired electron and 91% of the atoms' spin on one N, it has 1 H at 1.03 Å, where O had 1 H at 0.97 Å. At a charge of +1, with two unpaired electrons and 90% of the atoms' spin on one N, it has 1 H at 1.07 Å, where O had 1 H at 0.97 Å, and lies 0.4 Å off the site.", "In the study in r²SCAN, the last hole at a charge of +1 is bound hardly more deeply, if at all, than one that traps itself in the perfect crystal, which gains 1.61 eV with its self-interaction avoided. So it may belong or pass to the host, and that charge may not be stable. HSE06 often makes so wide a gap too narrow, by a few tenths of an eV or, in the widest, by over 2 eV, so levels may lie further from one edge or both than is given, and one just inside the true gap may be missed.", "Another form of this crystal is 1 meV per atom lower, so this one may be unstable to a distortion that this supercell can't hold."], "on_the_method": {"known_error": "Only two deep acceptors' levels were checked, which were 0.06 and 0.13 eV deeper than measured."}}, "run_times": {"this_property": ["Our DFT code, r²SCAN single point (12 atoms, 80 k-points): 7 s on 4 vCPUs (Intel Xeon).", "Our DFT code, HSE06 single point with band energies (12 atoms, 48 k-points, bands at 1 k-point): 20 s on 16 vCPUs (Intel Xeon).", "Our DFT code, r²SCAN single point with band energies (12 atoms, 144 k-points, bands at 4 k-points): 13 s on 4 vCPUs (Intel Xeon).", "Our DFT code, r²SCAN DFPT Γ-point phonons, permittivity and Born charges with their ground state (12 atoms, 80 k-points, further k-points of its own for the field's response): 17 s on 16 vCPUs (AMD EPYC).", "pydefect, finite-size charge corrections, 11 runs: 2 to 3 s each on 4 vCPUs, summing to 29 s.", "Its runs, timed or not, include those on the perfect crystal, and the semilocal search for the defect's structures."]}}